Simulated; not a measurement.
{"formula": "Ba(BF4)2", "space_group": "C2/m", "property": "Seebeck coefficient against doping and temperature", "of": {"carriers": "electrons"}, "method": {"name": "Boltzmann equation at a constant relaxation time, on HSE06's bands with spin–orbit coupling, as our own script fitted them to its levels and r²SCAN's", "program": "The DFT code and BoltzTraP2 26.3.1"}, "notes": ["BoltzTraP2 interpolated the bands from 149 k-points that symmetry leaves distinct, and misses further points near the edges by about 1 meV.", "Each mass is that of one parabolic band with as many electrons and the same conductivity or Seebeck coefficient.", "The values without an axis are for grains of all orientations side by side. In so low a symmetry the axes are the conductivity's principal ones, which are found anew at each doping and temperature.", "While one sign of carrier conducts, the coefficient depends on how the relaxation time changes with energy, and not on its length. The second set of values has scattering in proportion to the density of states, which in doped crystals missed measurements by more, nearly always falling short, and sometimes had the wrong sign.", "The highest power factor is sought among the dopings of 10¹⁷ to 10²¹ per cm³ that give the coefficient the carriers' own sign, and leave the Fermi level within 0.5 eV of the gap.", "Doping only moves the Fermi level in the static crystal's bands, which is crude at 10²¹ per cm³. Phonon drag and polarons are left out, and whether the crystal can be so doped or so heated isn't calculated.", "The remaining notes are on the crystal's structure and ground state.", "The gap of a halide in r²SCAN is typically 25 to 35% too narrow, by our tests."], "caution": "Some of these results are doubtful; see the notes after them.", "structure": {"cell": {"a": 12.531, "b": 5.024, "c": 4.746, "beta": 111.95}, "sites": [["Ba", "2a", 0, 0, 0], ["B", "4i", 0.3481, 0, 0.2873], ["F", "4i", 0.2293, 0, 0.1421], ["F", "4i", 0.4004, 0, 0.0686], ["F", "8j", 0.1153, 0.2711, 0.5345]], "relaxed_in": "r²SCAN", "starting_structure": "a measured one from the Crystallography Open Database"}, "values": {"net_doping_per_cm3": [1e+18, 1e+19, 1e+20, 1e+21], "seebeck_coefficient_microvolt_per_K": {"300 K": [-485, -290, -120, -40], "600 K": [-584, -387, -201, -79], "900 K": [-649, -451, -260, -111]}, "seebeck_coefficient_with_scattering_by_density_of_states_microvolt_per_K": {"300 K": [-427, -235, -75, 5], "600 K": [-517, -321, -136, -11], "900 K": [-572, -375, -184, -39]}, "seebeck_coefficient_by_axis_microvolt_per_K": {"best conducting": {"300 K": [-490, -295, -126, -51], "600 K": [-597, -400, -215, -97], "900 K": [-670, -472, -282, -132]}, "second": {"300 K": [-480, -285, -114, -28], "600 K": [-571, -374, -187, -49], "900 K": [-624, -426, -234, -68]}, "third": {"300 K": [-478, -283, -111, -7], "600 K": [-564, -366, -177, -22], "900 K": [-610, -412, -218, -42]}}, "conductivity_over_relaxation_time_1e18_per_ohm_m_s": {"300 K": [0.03, 0.3, 2.9, 20], "600 K": [0.027, 0.27, 2.6, 19], "900 K": [0.024, 0.24, 2.3, 18]}, "conductivity_over_relaxation_time_by_axis_1e18_per_ohm_m_s": {"best conducting": {"300 K": [0.047, 0.47, 4.6, 40], "600 K": [0.045, 0.45, 4.4, 39], "900 K": [0.043, 0.42, 4.2, 38]}, "second": {"300 K": [0.023, 0.22, 2.0, 11], "600 K": [0.019, 0.19, 1.7, 10], "900 K": [0.015, 0.15, 1.4, 8.6]}, "third": {"300 K": [0.022, 0.21, 1.9, 8.4], "600 K": [0.018, 0.17, 1.6, 7.3], "900 K": [0.013, 0.13, 1.2, 6.2]}}, "fermi_level_above_the_conduction_band_bottom_eV": {"300 K": [-0.08, -0.02, 0.07, 0.29], "600 K": [-0.22, -0.1, 0.04, 0.27], "900 K": [-0.39, -0.21, -0.02, 0.25]}, "conductivity_mass_in_electron_masses": {"300 K": [0.92, 0.93, 0.98, 1.4], "600 K": [1.0, 1.0, 1.1, 1.5], "900 K": [1.2, 1.2, 1.2, 1.6]}, "seebeck_mass_in_electron_masses": {"300 K": [0.93, 0.94, 0.97, 1.3], "600 K": [1.0, 1.0, 1.0, 1.4], "900 K": [1.1, 1.1, 1.1, 1.4]}, "highest_power_factor_over_relaxation_time_1e10_W_per_m_K2_s": {"300 K": 4.1, "600 K": 12, "900 K": 22}, "doping_at_that_power_factor_per_cm3": {"300 K": 8e+19, "600 K": 4e+20, "900 K": 7e+20}, "seebeck_coefficient_at_that_power_factor_microvolt_per_K": {"300 K": -131, "600 K": -117, "900 K": -133}, "gap_of_these_bands_eV": 10.63}, "ground_state": {"method": "r²SCAN", "program": "dft", "energy_above_hull_meV_per_atom": 0, "magnetic_order": "none"}, "notes_on_the_results": {"notes": ["The bands are r²SCAN's, corrected by a fit to HSE06's own levels at 61 k-points. Near the edges the fit misses a point that is left out of it by about 2 meV, on average.", "The bands have a gap of 10.63 eV, against a gap of 9.17 eV in r²SCAN with spin–orbit coupling.", "Within 0.3 eV of their bottom, the conduction bands have minima at Γ (one valley)."], "on_the_method": {"known_error": "In our only tests with gaps over 1 eV in r²SCAN, on three oxides and TiCoSb, whose gaps reach 2.2 eV, it fell short of all 14 measured coefficients, typically by a third."}}, "run_times": {"this_property": ["r²SCAN+SOC single point with band energies, 4 runs (11 atoms, 64 k-points): from 8 s (bands at 13 k-points) to 18 s (bands at 93 k-points) on 16 vCPUs (AMD EPYC), summing to 57 s.", "Gaussian-process model of a hybrid's correction to the bands, 3 runs: 1 to 2 s each on 4 vCPUs (Intel Xeon), summing to 5 s.", "HSE06+SOC single point with band energies, 2 runs (11 atoms, 32 k-points, light settings): 54 s (bands at 28 k-points) and 61 s (bands at 20 k-points) on 16 vCPUs (AMD EPYC).", "BoltzTraP2, band interpolation and Boltzmann transport (11 atoms, 12 bands, 149 irreducible k-points): 9 s on 4 vCPUs (Intel Xeon).", "BoltzTraP2, band interpolation and search for valleys (11 atoms, 12 bands, 149 irreducible k-points): 4 s on 4 vCPUs (Intel Xeon).", "Together these used 47 vCPU-minutes."]}}